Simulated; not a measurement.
{"formula": "BaZn2(PO4)2", "space_group": "P2_1/c", "property": "point defect", "of": {"defect": "O vacancy", "site": ["O", "4e", 0.4446, 0.6462, 0.6237]}, "method": {"name": "DD-RSH-CAM supercell at one k-point, with the atoms held where r²SCAN left them after a search in PBEsol, and corrected for its size", "program": "VASP 6.6.1, with our DFT code for the band gap and the permittivities, and pydefect 0.10.1 for the correction", "known_error": "Seven anion vacancies' levels were 0.2 eV from measured ones on average."}, "notes": ["In our tests on nine oxides of Zn, Cd or main-group metals, DD-RSH-CAM's gap was always wider than the measured one, by 0.7 eV on average. So this gap may be too wide, and levels may lie nearer one edge or both than is given.", "The remaining notes are on the crystal's structure and ground state.", "The gap in r²SCAN is typically 20 to 30% too narrow, by our tests."], "caution": "Some of these results are doubtful; see the notes after them.", "values": {"host_band_gap_eV": 8.9, "stable_charges": [2, 0], "further_charges_may_be_stable": true, "transition_levels": [{"charges": "+2/0", "above_valence_band_eV": 4.5, "below_conduction_band_eV": 4.4}]}, "structure": {"cell": {"a": 8.594, "b": 9.773, "c": 9.141, "beta": 91.41}, "sites": [["Ba", "4e", 0.2466, 0.0843, 0.1041], ["Zn", "4e", 0.085, 0.6814, 0.0586], ["Zn", "4e", 0.4271, 0.0745, 0.7102], ["P", "4e", 0.0578, 0.0888, 0.742], ["P", "4e", 0.4528, 0.7029, 0.0734], ["O", "4e", 0.0058, 0.0513, 0.3076], ["O", "4e", 0.045, 0.6328, 0.6294], ["O", "4e", 0.0521, 0.1921, 0.6159], ["O", "4e", 0.226, 0.0799, 0.8042], ["O", "4e", 0.297, 0.6528, 0.0096], ["O", "4e", 0.4216, 0.1933, 0.5443], ["O", "4e", 0.4446, 0.6462, 0.6237], ["O", "4e", 0.4947, 0.1111, 0.2962]], "relaxed_in": "r²SCAN", "starting_structure": "a measured one from the Crystallography Open Database"}, "ground_state": {"method": "r²SCAN", "program": "our DFT code", "energy_above_hull_meV_per_atom": 0, "magnetic_order": "none"}, "notes_on_the_results": {"notes": ["Charges from +2 to 0 were calculated, in a supercell of 104 atoms whose images lie 12.4 Å apart. There, at one mean-value k-point, away from Γ, VASP relaxed about 14 defect structures with PBEsol, and then, with r²SCAN, the best at each charge that the defect held. A relaxation stops, often at its first step in the second functional, once it is predicted to gain under 4 meV more in the first or 8 meV in the second, and that gain is counted. One that runs out of steps may have up to 50 meV left. The size correction (after Kumagai and Oba) uses a static permittivity of 6.7 to 7.2 by axis. Of three sites it is on the one that is lowest at a charge of +2, by 0.10 and 0.18 eV in PBEsol. Its other charges were started only there, and on another site its levels may differ. Of the eight sites that O has, only three were calculated.", "VASP then ran DD-RSH-CAM on three of the defect's structures and on the perfect cell, with the atoms held. Those are the states that were stable in r²SCAN or might become so, and the hybrid hasn't tested any other charge. The valence-band top is the perfect cell's highest level, moved by r²SCAN's step from its k-point to the true top, and the gap of 8.9 eV is DD-RSH-CAM's by our DFT code. DD-RSH-CAM's share of exact exchange falls from 100% at short range to 38% at long range, which is the inverse of the crystal's electronic permittivity, and is half way between at 0.4 Å.", "As the Fermi level rises through the gap, the defect's charge goes from +2 to 0. (+2/0) lies 4.50 eV above the valence-band top and 4.40 eV below the conduction-band bottom. It takes more than one electron at once (negative U), and there the charge +1 lies 0.24 eV higher. No negative state was found to be stable in the gap.", "Counting from the valence-band top, the study from r²SCAN's energies, in HSE06's gap of 6.1 eV, has (+2/0) at 2.36 eV. That puts (+2/0) 3.76 eV below HSE06's conduction-band bottom.", "At a charge of +2, one O atom nearby moves 3.2 Å, into the empty site (so that the vacancy is then on that atom's site), and then has 1 P at 1.51 Å. At a charge of 0, its nearest P (at first 1.55 Å away) moves about 0.2 Å inwards.", "At a charge of +2, DD-RSH-CAM leaves a force of 1.6 eV/Å, net of any in the perfect cell, on an atom, so that state might gain up to some tenths of an eV by relaxing.", "Where this defect's charge is +2, an atom has left its site, or a carrier lies some way off, so the defect has no clear centre. The size correction's point charge is then put at whichever of several places, among the defect's parts, makes the correction largest. One point charge describes so extended a defect only roughly, so that energy and its levels are less sure.", "No run was made at a negative charge, since the search stops where PBEsol shows no level of the defect's own for more electrons, so such a state isn't ruled out.", "At a charge of +2 the vacancy has moved from the site that is named to a neighbouring one, which may be of another kind. Only the nearest neighbours are listed, so longer bonds may be left out.", "At +2 the search also started with the cation that has lost its O bonded to another anion nearby. The sites were compared without such starts, which only the reported one had. Where that left a charge with several likely forms, r²SCAN relaxed each, and chose among them. A lower form that none of the starts leads to isn't ruled out."]}, "run_times": {"this_property": ["Our DFT code, r²SCAN DFPT permittivity and Born charges with their ground state (52 atoms, 16 k-points, further k-points of its own for the field's response): 53 s on 16 vCPUs (AMD EPYC).", "Our DFT code, RPA@r²SCAN dielectric matrix at one q-point with its ground state (52 atoms, 1 k-point, 3,202 empty bands, 100 eV screening cutoff): 2.9 min on 16 vCPUs (AMD EPYC).", "Our DFT code, DD-RSH-CAM single point (52 atoms, 8 k-points): 3.4 min on 32 vCPUs (AMD EPYC).", "Our DFT code, r²SCAN single point (52 atoms, 16 k-points): 14 s on 16 vCPUs (AMD EPYC).", "Our DFT code, HSE06 single point (52 atoms, 8 k-points): 2.9 min on 32 vCPUs (AMD EPYC).", "Our DFT code, r²SCAN single point with band energies (52 atoms, 36 k-points, bands at 4 k-points): 22 s on 16 vCPUs (AMD EPYC).", "Our DFT code, r²SCAN DFPT Γ-point phonons, permittivity and Born charges with their ground state (52 atoms, 16 k-points, further k-points of its own for the field's response): 4.6 min on 16 vCPUs (AMD EPYC).", "pydefect, finite-size charge corrections, 18 runs: 2 to 3 s each on 4 vCPUs, summing to 48 s.", "Its runs, timed or not, include those on the perfect crystal, and the semilocal search for the defect's structures."]}}